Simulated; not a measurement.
{"formula": "KEuGe2O6", "space_group": "C2/c", "property": "magnetic ground state among collinear orders", "method": {"name": "r²SCAN", "program": "dft", "known_error": "On compounds whose moments are Eu's in our tests, it told rightly whether a magnet has a net moment or is an antiferromagnet in 40 of 65, gave a net moment to 25 of the 51 antiferromagnets, and gave moments to all 6 that have no magnetic order. Its competing phases and elements may have used any of our builds. Put on one zero, their energies agreed within 0.13 meV per atom in nine of ten, but about one magnetic run in fifty ended in another state."}, "notes": ["The moments are spins alone, and a site's is that within a sphere whose radius is about 0.4 of its atom's shortest bond.", "A label such as Eu1 counts that element's sites, in the structure's order.", "r²SCAN puts Eu's filled 4f levels too high, which narrows the gap of a compound of divalent Eu or closes it, and its volume can be 5% too small. It also binds trivalent Eu too weakly, by about 0.6 eV for each Eu atom beyond its usual error, in our test against measurement.", "Beside the open 4f shell of trivalent Ce, Eu or Yb, the gap in r²SCAN usually opens at the 4f levels, and was 4 to 8 times too narrow in our tests on five oxides."], "caution": "Some of these results are doubtful; see the notes after them.", "structure": {"cell": {"a": 8.672, "b": 10.925, "c": 19.268, "beta": 102.25}, "sites": [["K", "4e", 0, 0.1052, 0.25], ["K", "8f", 0.1828, 0.3951, 0.5743], ["Eu", "4e", 0, 0.6423, 0.25], ["Eu", "8f", 0.1797, 0.2082, 0.0822], ["Ge", "8f", 0.0269, 0.0887, 0.5931], ["Ge", "8f", 0.1136, 0.4194, 0.3928], ["Ge", "8f", 0.2343, 0.3669, 0.2592], ["O", "8f", -0.0031, 0.0664, 0.3976], ["O", "8f", 0.0228, 0.3745, 0.06], ["O", "8f", 0.0742, 0.1546, 0.6808], ["O", "8f", 0.104, 0.326, 0.3162], ["O", "8f", 0.1088, 0.4254, 0.8717], ["O", "8f", 0.1313, 0.1671, 0.9573], ["O", "8f", 0.1948, 0.1176, 0.5553], ["O", "8f", 0.1936, 0.4894, 0.7243], ["O", "8f", 0.2467, 0.2511, 0.7979]], "relaxed_in": "r²SCAN", "starting_structure": "a measured one from the Crystallography Open Database"}, "values": {"magnetic_order": "ferromagnetic", "kind_of_order_is_decided_in_this_method": false, "net_moment_μB_per_formula_unit": 6.0, "magnetisation_T": 0.47, "site_moments_μB": {"Eu1": 5.99, "Eu2": 5.91, "O5": -0.03, "O8": -0.03, "O9": -0.04}, "list_of_orders": [{"order": "parallel spins", "energy_meV_per_magnetic_atom": 0}, {"order": "spins opposed in all of the Eu2–Eu2 pairs at 3.74 Å, all at 6.02 Å and all of the Eu1–Eu2 pairs at 6.47 Å", "energy_meV_per_magnetic_atom": 0.7}, {"order": "spins opposed in half of the Eu2–Eu2 pairs at 3.74 Å, all at 6.02 Å and half of the Eu1–Eu2 pairs at 6.47 Å", "energy_meV_per_magnetic_atom": 0.9}]}, "ground_state": {"method": "r²SCAN", "program": "dft", "energy_above_hull_meV_per_atom": 0}, "notes_on_the_results": {"notes": ["By their coarse meshes of k-points, the list's energies can be several meV off.", "Its Eu has a moment of about 6 μB, which marks it as trivalent, or nearly so. The real trivalent ion has no moment in its ground state, since its orbital moment, which is left out here, cancels its spin. r²SCAN also puts its one empty majority-spin 4f level at or just above the Fermi level, which closes any real gap or makes it far too narrow.", "The magnetic order is undecided, since the lowest states are too close to rank with confidence. One of them has opposed spins and no net moment, and the values are for another.", "This is the lowest state found from 16 collinear starts. The list's distances and energies, per Eu, are from rougher runs with fewer k-points, on the structure relaxed from parallel spins. With the full k-points, and relaxed only where that promised a gain, the best other state lies 0.7 meV per Eu higher. The gap depends on the order: in r²SCAN and on the same k-points, another state, with opposed spins and no net moment, has a gap that is 0.08 eV wider. The list leaves out further states, from +1.0 up."]}}